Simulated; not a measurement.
{"formula": "CaCo2O4", "space_group": "Pnma", "property": "point defect", "of": {"defect": "interstitial H"}, "method": {"name": "r²SCAN supercell at one k-point, searched from several starting structures in PBEsol, corrected for its size, and set against HSE06's band edges", "program": "VASP 6.6.1, with our DFT code for the band edges and the permittivity, and pydefect 0.10.1 for the correction"}, "notes": ["Charges from +1 to −1 were calculated, in a supercell of 112 atoms whose images lie 10.5 Å apart. There, at one mean-value k-point, away from Γ, VASP relaxed twelve defect structures with PBEsol, and then, with r²SCAN, the best at each charge that the defect held. A relaxation stops, often at its first step in the second functional, once it is predicted to gain under 4 meV more in the first or 8 meV in the second, and that gain is counted. One that runs out of steps may have up to 50 meV left. The size correction (after Kumagai and Oba) uses a static permittivity of 11.4 to 11.6 by axis.", "The remaining notes are on the crystal's structure and ground state.", "A real form can lie above another if it is made at high pressure or temperature. DFT can also misrank two forms, as r²SCAN puts rutile above anatase, and hcp Co above bcc.", "The gap in r²SCAN is typically 20 to 30% too narrow, by our tests."], "caution": "Some of these results are doubtful; see the notes after them.", "values": {"host_band_gap_eV": 3.56, "stable_charges": [1, 0], "transition_levels": [{"charges": "+1/0", "above_valence_band_eV": 2.09, "below_conduction_band_eV": 1.47}], "formation_energy_with_fermi_level_at_valence_band_top_eV": {"+1": -0.23, "0": 1.86}, "formation_energy_with_fermi_level_in_mid_gap_eV": 1.55, "growth_for_these_energies": {"favours_the_defect": "most", "chemical_potentials_from_elements_at_0_K_eV": {"H": -1.0}, "in_equilibrium_with": ["solid CaO from the Materials Project", "solid Co₃O₄ from the Materials Project", "solid Ca(OH)₂ from the Materials Project"]}, "unpaired_electrons": {"+1": 0, "0": 1}, "capture_of_a_carrier": {"charge_before": 0, "captures": "hole", "zero_phonon_line_eV": 2.09, "relaxation_energy_eV": 0.34, "mean_phonon_energy_meV": 54, "huang_rhys_factor": 6.2, "classical_barrier_to_nonradiative_capture_eV": 2.27, "emission_peak_if_radiative_eV": 1.75, "emission_width_at_300_K_eV": 0.36}}, "structure": {"cell": {"a": 8.763, "b": 2.899, "c": 10.244}, "sites": [["Ca", "4c", 0.2385, 0.25, 0.1638], ["Co", "4c", 0.056, 0.25, 0.3883], ["Co", "4c", 0.0844, 0.25, 0.9024], ["O", "4c", 0.0804, 0.25, 0.5719], ["O", "4c", 0.3026, 0.25, 0.8453], ["O", "4c", 0.3862, 0.25, 0.5235], ["O", "4c", 0.4681, 0.25, 0.288]], "relaxed_in": "r²SCAN", "starting_structure": "a calculated one from the Materials Project"}, "ground_state": {"method": "r²SCAN", "program": "our DFT code", "energy_above_hull_meV_per_atom": 34, "magnetic_order": "none"}, "notes_on_the_results": {"notes": ["Aligned by the mean electrostatic potential, HSE06's valence-band top lies 1.53 eV below r²SCAN's, and its conduction-band bottom 0.79 eV above r²SCAN's, whose gap is 1.23 eV with the supercell's settings. Unless it is said below, a deep level stays put while those edges move, so its depth changes by that edge's shift.", "At a charge of +1, it has 1 O at 1.00 Å. At a charge of 0, with one unpaired electron and 74% of the atoms' spin on one Co, it has 1 O at 0.99 Å.", "From H₂ gas at 1000 K and 1 bar, whatever else that would form, H⁺ costs −0.52 eV with the Fermi level at the valence-band top.", "At a charge of 0 the defect can capture a hole from the valence-band top, which frees 2.09 eV. The atoms then move, by 1.3 amu^½ Å in mass-weighted distance, and give 0.34 eV to phonons, so the emission peaks at 1.75 eV. Of that relaxation, 0.06 eV is the correction for the cell's size, mostly for the ions' polarisation beyond it. The motion and its forces are only those within the cell. By the forces that set off that motion, the phonons' mean energy is 54 meV, and so the Huang–Rhys factor is 6.2. That makes the band 0.32 eV wide at half its height in the cold, and 0.36 eV at 300 K. The two states' parabolas cross 2.3 eV up, which is the classical barrier to capture without light. Any error in HSE06's gap passes into these energies. Stiff modes rule the phonons' mean energy, so the Huang–Rhys factor is a lower bound. In our tests in GaN, this method's emission peaks were 0.15 to 0.9 eV too low.", "With the Fermi level at the valence-band top, the formation energy is 6.87 eV at a charge of −1. By these runs that charge is never stable, and in a larger cell the defect may not keep it.", "H₂ and O₂ are taken as no richer than at 1000 K and 1 bar, and all else is at 0 K. Steam and hydrogen's other gaseous compounds are counted only as solids at 0 K, so in a crystal that hydrogen reduces easily the true formation energy is higher. With the Fermi level less than 0.23 eV above the valence-band top its energy is below zero, so it would form until it had pushed the Fermi level back.", "Only its likeliest places were calculated, so a lower one may have been missed. Only the nearest neighbours are listed, so longer bonds may be left out. The host's Co may turn high-spin beside a defect, which wasn't sought, so lower states may have been missed. HSE06 may make the gap of a non-magnetic compound of Co far too wide, as it does pyrite's by over 1 eV, so levels may lie nearer one edge or both than is given. The edges' error also passes into the formation energies of charged states, and of those with a shallow or localised carrier.", "The remaining notes are on the crystal's structure and ground state.", "The crystal lies 34 meV per atom above another structure of this formula, one from the Materials Project in space group Pmmn."], "on_the_method": {"known_error": "This sort of defect wasn't checked systematically, but donors' levels deeper than 0.1 eV were 0.4 eV from measured ones on average, and anion vacancies' 0.6 eV; formation energies were 0.5 eV off for Schottky and Frenkel pairs, nearly all in halides, and a like calculation of neutral oxygen vacancies was 0.8 eV off."}}, "run_times": {"this_property": ["Our DFT code, r²SCAN single point (28 atoms, 40 k-points): 13 s on 4 vCPUs (AMD EPYC).", "Our DFT code, HSE06 single point with band energies (28 atoms, 81 k-points, bands at 4 k-points): 5.1 min on 16 vCPUs (AMD EPYC).", "Our DFT code, r²SCAN single point with band energies (28 atoms, 108 k-points, bands at 4 k-points): 30 s on 4 vCPUs (AMD EPYC).", "Our DFT code, r²SCAN DFPT Γ-point phonons, permittivity and Born charges with their ground state (28 atoms, 108 k-points, further k-points of its own for the field's response): 1.9 min on 16 vCPUs (AMD EPYC).", "pydefect, finite-size charge corrections, 14 runs: 2 to 3 s each on 4 vCPUs (AMD EPYC), summing to 39 s.", "Its runs, timed or not, include those on the perfect crystal, and any on an element, but not those behind its hull of competing phases."]}}